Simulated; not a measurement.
{"formula": "Rb2LiPuCl6", "space_group": "Fm-3m", "property": "relaxed structure and formation energy", "method": {"name": "r²SCAN+rVV10", "program": "dft", "known_error": "On compounds of Pa to Cm in our tests, with or without rVV10, it missed over 50 measured formation enthalpies by 0.07 to 0.08 eV per atom and 147 volumes by 2.2% on average."}, "notes": ["A learned potential took the relaxation's first steps, and DFT finished it. No distortion of lower symmetry was looked for, except any that an order of spins or orbitals brings, so the crystal may be unstable against one.", "The values with spin–orbit coupling rest on a further run, with no atom moved and the spins started along c. All the others leave it out. With Pa to Cm we haven't tested the coupling's effect on the formation energy against measurement, and it can differ much between functionals and between programs.", "The hull is built from a list of measured and predicted phases of these elements, in the same method. Most of those were relaxed by a learned potential and then loosely by DFT, which in a few left the potential's cell as it was.", "In our tests the cohesive energies of Th to Cm missed by up to 1 eV per atom.", "The density takes Pu's mass number as 244.", "The formation energy is relative to bcc Rb, bcc Li, distorted δ-Pu (not its usual form, antiferromagnetic in r²SCAN+rVV10, unlike the real metal) and Cl₂ molecules.", "Our list of phases has no other structure of this formula, so none was compared.", "A partly filled 5f shell has several states in r²SCAN, and a calculation can end in one that is up to 0.1 eV per atom above the lowest, with another gap and another ranking of the magnetic orders.", "The moments on plutonium are the spins alone, without the orbital moment, which opposes the spin and is usually as large or larger. The real moments on plutonium, and their order, may be quite different, or they may vanish. With five 5f electrons plutonium's real moment is about 1 μB at most, and with six it is zero, so a larger spin here doesn't mean a larger real moment.", "Plutonium has no stable isotope, so this crystal is radioactive.", "Its gap is called direct or indirect in the zone of the magnetic cell, which is twice as large as the crystal's primitive cell and folds its bands. r²SCAN puts the filled 5f levels of plutonium too high and the empty ones too low, so the real gap may be much wider than r²SCAN's, as it was by 1.5 to 2 eV in our tests of three dioxides.", "With spin–orbit coupling a gap in r²SCAN+rVV10 is usually too narrow, so it needn't be nearer the real one than the gap without.", "r²SCAN+rVV10 can choose the wrong magnetic order, or give one to a crystal that really has none."], "caution": "Some of these results are doubtful; see the notes after them.", "values": {"formation_energy_eV_per_atom": -2.361, "energy_above_hull_meV_per_atom": 38, "cohesive_energy_eV_per_atom": 3.85, "band_gap_eV": 1.14, "gap_is_direct": true, "least_direct_gap_eV": 1.14, "density_g_per_cm3": 3.76, "volume_Å3_per_atom": 28.05, "magnetic_order": "antiferromagnetic", "kind_of_order_is_decided_in_this_method": false, "net_moment_μB_per_formula_unit": 0.0, "formation_energy_with_spin_orbit_eV_per_atom": -2.351, "band_gap_with_spin_orbit_eV": 0.92, "dimensions_of_bonding": 3, "is_polar": false, "nearest_neighbours_Å": {"Li–Cl": 2.51, "Pu–Cl": 2.68, "Rb–Cl": 3.67}, "neighbours": {"Rb": "12 Cl at 3.67 Å [RbCl₁₂ cuboctahedron]", "Li": "6 Cl at 2.51 Å [LiCl₆ octahedron]", "Pu": "6 Cl at 2.68 Å [PuCl₆ octahedron]", "Cl": "1 Li at 2.51 Å, 1 Pu at 2.68 Å and 4 Rb at 3.67 Å"}, "lowest_mixture_of_other_formulas": [{"formula": "Rb2PuCl5", "space_group": "Pnma", "share_of_atoms": 0.8, "formation_energy_eV_per_atom": -2.468, "structure_is_from": "the Materials Project"}, {"formula": "LiCl", "space_group": "Fm-3m", "share_of_atoms": 0.2, "formation_energy_eV_per_atom": -2.126, "structure_is_from": "the Materials Project"}], "energy_above_that_mixture_meV_per_atom": 38}, "structure": {"cell": {"a": 10.391}, "sites": [["Rb", "8c", 0.25, 0.25, 0.25], ["Li", "4a", 0, 0, 0], ["Pu", "4b", 0.5, 0.5, 0.5], ["Cl", "24e", 0.2416, 0, 0]], "relaxed_in": "r²SCAN+rVV10", "before_relaxation": {"source": "a calculated one from the Alexandria database", "space_group": "Fm-3m", "cell": {"a": 10.591}, "sites": [["Rb", "8c", 0.25, 0.25, 0.25], ["Li", "4a", 0, 0, 0], ["Pu", "4b", 0.5, 0.5, 0.5], ["Cl", "24e", 0.2449, 0, 0]]}}, "notes_on_the_results": {"notes": ["Through its 6 Cl, Li shares corners with 6 Pu. Through its 6 Cl, Pu shares corners with 6 Li. That count leaves out Rb.", "The magnetic order is undecided, since the states that were compared may fill their orbitals differently.", "A distortion to a lower symmetry shifts atoms by up to 0.01 Å, which is averaged out in the structure that is given."]}, "run_times": {"relaxation_and_ground_state": ["The learned potential PET-OMat, first guess at the structure, which DFT may not use (10 atoms): 7 s on 4 vCPUs (AMD EPYC).", "r²SCAN+rVV10 single point, 12 runs (spin-polarised): from 15 s to 64 s (both of those: 10 atoms, 4×4×4 k-mesh, light settings) on 4 vCPUs (Intel Xeon), summing to 7.9 min.", "r²SCAN+rVV10 single point, 7 runs (spin-polarised): from 13 s (20 atoms, 75 k-points) to 36 s (20 atoms, 108 k-points) on 16 vCPUs, summing to 2.7 min.", "r²SCAN+rVV10 relaxation, 7 runs (spin-polarised): from 39 s (10 atoms, 45 k-points, 7 steps) to 2.2 min (20 atoms, 108 k-points, 7 steps) on 16 vCPUs, summing to 7.4 min.", "r²SCAN+rVV10 relaxation (10 atoms, 3×3×3 k-mesh, spin-polarised, 8 steps): 99 s on 4 vCPUs (Intel Xeon).", "r²SCAN+rVV10 single point with band energies, 3 runs (20 atoms, spin-polarised): from 26 s (108 k-points, bands at 43 k-points) to 45 s (16 k-points, bands at 10 k-points) on 16 vCPUs, summing to 1.9 min.", "r²SCAN+rVV10+SOC single point with band energies, 2 runs (20 atoms, 16 k-points): 6.2 min (bands at 10 k-points) and 14 min (with a search for the band edges over many further k-points) on 16 vCPUs (Intel Xeon).", "Together these used 9.3 vCPU-hours."]}}